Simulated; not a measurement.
{"formula": "Ir4Ge5", "space_group": "P-4c2", "property": "lattice thermal conductivity", "of": {"temperature_K": 300}, "method": {"name": "harmonic phonons by finite displacements in r²SCAN", "program": "Our DFT code for the forces and phonopy 4.13 for the interpolation, with our own scripts for the force constants and sums", "known_error": "In our tests of r²SCAN, 11 of 136 crystals with a measured structure had an imaginary mode, and in 7 crystals whose lowest mode was at 20i to 73i cm⁻¹, VASP's lay within 9 cm⁻¹ of it."}, "notes": ["The values leave out spin–orbit coupling.", "The remaining notes are on the crystal's structure and ground state.", "In an intermetallic compound, boride, carbide or silicide of a transition metal, the gap in r²SCAN can be too wide as well as too narrow."], "caution": "Some of these results are doubtful; see the notes after them.", "structure": {"cell": {"a": 5.643, "c": 18.365}, "sites": [["Ir", "2a", 0, 0, 0.25], ["Ir", "2c", 0, 0, 0], ["Ir", "4h", 0.5, 0.5, 0.1361], ["Ir", "4i", 0, 0.5, 0.0557], ["Ir", "4i", 0, 0.5, 0.3237], ["Ge", "4e", 0.3222, 0.3222, 0.25], ["Ge", "8j", 0.1465, 0.2252, 0.6448], ["Ge", "8j", 0.1961, 0.341, 0.4445]], "relaxed_in": "r²SCAN", "starting_structure": "a calculated one from the Materials Project"}, "values": {"conductivity_W_per_m_K": null}, "ground_state": {"method": "r²SCAN", "program": "our DFT code", "energy_above_hull_meV_per_atom": 0, "magnetic_order": "none"}, "notes_on_the_results": {"notes": ["No conductivity was calculated, since the Boltzmann equation needs every phonon to be real.", "With so small a gap the electrons are smeared by 0.15 eV, as a metal's are, which can put some of them across it.", "There are imaginary modes at 5 of the 6 wavevectors that were calculated. The lowest calculated mode is 36i cm⁻¹ at Γ. It has 56% of its kinetic energy on Ge and 44% on Ir. Ir moves furthest. So the crystal would distort at 0 K, unless zero-point motion prevents it. Heat can make such a structure stable, which harmonic phonons can't show.", "The remaining notes are on the crystal's structure and ground state.", "Learned potentials relaxed some other structures of this formula and put them higher, and DFT didn't calculate them, so one may still be lower.", "The ground state's band edges weren't searched for again with spin–orbit coupling, so its gap with that may be too wide."]}, "run_times": {"this_property": ["Our DFT code, r²SCAN single point, 133 runs: from 77 s (36 atoms, 128 k-points) to 12 min (72 atoms, 64 k-points) on 16 vCPUs, summing to 12 h.", "phonopy, phonon spectrum and thermal properties from given force constants (36 atoms): 2 s on 4 vCPUs (AMD EPYC).", "phonopy, phonon density of states from given force constants (36 atoms): 2 s on 4 vCPUs (AMD EPYC).", "Together these used 192 vCPU-hours."]}}